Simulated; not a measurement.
{"formula": "SrCa2MgAu4", "space_group": "R-3m", "property": "electric field gradients and quadrupole couplings", "method": {"name": "r²SCAN", "program": "dft", "known_error": "These runs use's own PAW data, which differ from the ground state's."}, "notes": ["The gradients are for atoms at rest. Vzz is the tensor's principal value of largest size. A coupling is the size of eQVzz/h, for the isotope's tabulated quadrupole moment Q (Stone, IAEA, INDC(NDS)-0833, 2021). A site's number counts its element's sites in the structure's order.", "Spin–orbit coupling is left out, which can move the gradients at and beside Au. In our tests it moved some heavy elements' by next to nothing, and Bi's in Bi₂Se₃ by over half."], "caution": "Some of these results are doubtful; see the notes after them.", "structure": {"cell": {"a": 5.043, "c": 25.701}, "sites": [["Sr", "3a", 0, 0, 0], ["Ca", "6c", 0, 0, 0.2413], ["Mg", "3b", 0, 0, 0.5], ["Au", "6c", 0, 0, 0.1264], ["Au", "6c", 0, 0, 0.3927]], "relaxed_in": "r²SCAN", "starting_structure": "a calculated one from the Alexandria database"}, "values": {"sites": {"Sr": {"Vzz_1e21_V_per_m2": -1.45, "asymmetry": 0.0, "isotope": "87Sr", "quadrupole_coupling_size_MHz": 10.7, "highest_NQR_line_MHz": 1.78}, "Ca": {"Vzz_1e21_V_per_m2": 2.45, "asymmetry": 0.0, "isotope": "43Ca", "quadrupole_coupling_size_MHz": 2.42, "highest_NQR_line_MHz": 0.518}, "Mg": {"Vzz_1e21_V_per_m2": -0.59, "asymmetry": 0.0, "isotope": "25Mg", "quadrupole_coupling_size_MHz": 2.84, "highest_NQR_line_MHz": 0.851}, "Au1": {"Vzz_1e21_V_per_m2": 17.9, "asymmetry": 0.0, "Vzz_axis": "along c (along its bonds to Ca and Sr)", "isotope": "197Au", "quadrupole_coupling_size_MHz": 237, "highest_NQR_line_MHz": 118}, "Au2": {"Vzz_1e21_V_per_m2": -8.83, "asymmetry": 0.0, "Vzz_axis": "along c (towards a neighbouring Mg)", "isotope": "197Au", "quadrupole_coupling_size_MHz": 117, "highest_NQR_line_MHz": 58.4}}}, "ground_state": {"method": "r²SCAN", "program": "dft", "energy_above_hull_meV_per_atom": 69, "magnetic_order": "none"}, "notes_on_the_results": {"notes": ["By Löwdin's projections in the DFT code, Au1's d orbitals hold 9.73 electrons, and dxy + dx²−y² − (dxz + dyz)/2 − dz² is +0.01, with z along the axis of Vzz; Au2's d orbitals hold 9.73 electrons, and dxy + dx²−y² − (dxz + dyz)/2 − dz² is −0.02, with z along the axis of Vzz. These counts move charge from anions to cations, so they compare only between sites with like neighbours, and to about 0.03 electron. A positive imbalance makes Vzz more positive, but uneven p orbitals, which aren't counted, often outweigh it.", "The gradient at Au1 and Au2 is less sure than the known error says. Those of linear gold(I) were 11 to 38% too small, and those of square-planar gold(III) up to 1.9 mm/s off, most of all where the measured one is near zero.", "At Sr, Ca and Mg, a coarser mesh of k-points may change the gradient by up to a quarter, or by 0.04 × 10²¹ V/m² where it is small."]}, "run_times": {"this_property": ["r²SCAN single point with electric field gradients (8 atoms, 2,048 k-points): 53 s on 4 vCPUs (Intel Xeon).", "r²SCAN single point with electric field gradients on a coarser k-mesh as a check (8 atoms, 1,323 k-points): 40 s on 4 vCPUs (Intel Xeon).", "r²SCAN single point (8 atoms, 500 k-points): 17 s on 4 vCPUs (AMD EPYC).", "Together these used 7.3 vCPU-minutes."]}}